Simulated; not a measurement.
{"formula": "C16H8In2O10", "space_group": "I4_122", "property": "surface energy and band edges", "of": {"face": "(1 0 0)", "termination": "H (out of In2H), with half a plane of H2O4 at 0.98 Å, 2 O at 1.65 Å, 2 In (out of In2H) at 1.98 Å and 2 C at 2.75 Å beneath it as cut"}, "method": {"name": "r²SCAN+rVV10 on a slab, with HSE06 for the band edges that are marked so", "program": "dft", "known_error": "In our tests on ten faces, ionisation energies were on average 0.4 eV off in HSE06 and 0.8 in r²SCAN, and up to 1.1 and 1.7 too low (MgO), and seven faces' affinities 0.3 and 0.4 eV off on average, and up to 0.9 and 1.2; the surface energy is untested."}, "notes": ["The band edges are the crystal's own, and leave out the face's states in the gap.", "The cut isn't flat, but goes round some atoms.", "The cut breaks 3.1 In–O (2.11 to 2.18 Å) bonds per nm², for the two new faces together.", "The slab is bare and stoichiometric. A learned potential (PET-OMat) chose its cut and starting positions, from which r²SCAN+rVV10 relaxed it, with its middle held. A reconstruction may have been missed.", "The remaining notes are on the crystal's structure and ground state.", "The gap in r²SCAN+rVV10 is typically 20 to 30% too narrow, by our tests."], "caution": "Some of these results are doubtful; see the notes after them.", "structure": {"cell": {"a": 15.53, "c": 12.377}, "sites": [["In", "8e", 0.1857, 0.8143, 0], ["H", "8c", 0, 0, 0.1257], ["H", "8f", 0.6864, 0.25, 0.125], ["H", "16g", 0.0641, 0.6228, 0.8261], ["C", "8c", 0, 0, 0.213], ["C", "8c", 0, 0, 0.4403], ["C", "16g", 0.0368, 0.5678, 0.8678], ["C", "16g", 0.0388, 0.5668, 0.9803], ["C", "16g", 0.0842, 0.6368, 0.0403], ["O", "8f", 0.7482, 0.25, 0.125], ["O", "16g", 0.095, 0.7074, 0.992], ["O", "16g", 0.1091, 0.6181, 0.1347]], "relaxed_in": "r²SCAN+rVV10", "starting_structure": "a measured one from the Crystallography Open Database", "slab": {"atoms": 216, "thickness_A": 23.3, "surface_cell": {"a": 12.38, "b": 15.53, "gamma": 90.0}}}, "values": {"surface_energy_J_per_m2": 0.26, "ionisation_energy_eV": 6.69, "electron_affinity_eV": 3.01, "ionisation_energy_hse06_eV": 7.07, "electron_affinity_hse06_eV": 2.66, "gap_at_face_eV": 3.07, "filled_surface_states_above_valence_top_eV": 0.31, "empty_surface_states_below_conduction_bottom_eV": 0.3, "tensile_surface_stress_averaged_over_directions_N_per_m": 0.2, "outer_atoms_move_out_from_slab_middle_A": {"H": -0.23}}, "ground_state": {"method": "r²SCAN+rVV10", "program": "dft", "energy_above_hull_meV_per_atom": 179, "magnetic_order": "none"}, "notes_on_the_results": {"notes": ["Relaxing moves H atoms by up to 2.6 Å, so the values are of a face that has rearranged, and may no longer end as it was cut."]}, "run_times": {"this_property": ["The learned potential PET-OMat, first guess at the structure, which DFT may not use (72 atoms): 18 s on 4 vCPUs (AMD EPYC).", "The learned potential PET-OMat, screening and relaxations of candidate slabs, 7 runs: from 9 s (at most 128 atoms) to 15 min (at most 200 atoms, 5 faces) on 16 vCPUs, summing to 42 min.", "r²SCAN+rVV10 relaxation in a fixed cell, 7 runs (cell with vacuum): from 68 s (72 atoms, 4 k-points, 11 steps) to 7.0 min (144 atoms, 9 k-points, 20 steps) on 16 vCPUs (AMD EPYC), summing to 25 min.", "r²SCAN+rVV10 single point, 21 runs: from 19 s (72 atoms, 12 k-points) to 15 min (216 atoms, 15 k-points, cell with vacuum) on 16 vCPUs, summing to 73 min.", "r²SCAN+rVV10 single point with band energies, 3 runs: from 11 s (72 atoms, 2×2×2 k-mesh, bands at 1 k-point) to 5.5 min (144 atoms, 25 k-points, bands at 14 k-points, cell with vacuum) on 16 vCPUs (AMD EPYC), summing to 11 min.", "HSE06 single point with band energies (72 atoms, 2×2×2 k-mesh, bands at 3 k-points): 2.1 min on 32 vCPUs (AMD EPYC).", "HSE06 single point, 2 runs (cell with vacuum): 1.8 min (72 atoms, 4 k-points) and 1.9 min (144 atoms, 1 k-point) on 16 vCPUs (AMD EPYC).", "Together these used 42 vCPU-hours.", "These runs were for 6 cuts of its faces together."]}}